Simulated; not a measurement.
{"material": "PdCu₃ on ZnO(0001)", "family": "contacts to zinc oxide and gallium oxide", "design": {"semiconductor": "ZnO", "face": "(0001)", "contact": "PdCu3"}, "name": "PdCu₃ on ZnO(0001)", "semiconductor": "ZnO", "semiconductor_face": "(0001)", "contact": "PdCu3", "contact_structure": "relaxed from COD 5910109", "contact_space_group": "Pm-3m", "spin": "none, so any magnetic order is left out", "terminating_element": null, "segregated_element": null, "method": "Periodic cells of alternating semiconductor and contact, each with two interfaces and its own orientation of the contact, which takes the strain. The learned potential PET-MAD chose each cell's endings and arrangement. Our DFT code then relaxed all but the semiconductor's middle in r²SCAN (PAW, 480 eV). A barrier joins r²SCAN's Fermi level to the bulk's HSE06 band edges through the electrostatic potential in that middle, with spin–orbit coupling in the valence edge. It is the named face's, and the interface energy is the mean of that face's and the opposite one's. The interface energy is against the bulk semiconductor and the strained contact, whose strain energy is the learned potential's, at the chemical potentials given, which are in the middle of any range that is left free, and against the pure element for any added atoms. That with no reservoir has each cell at the potentials that favour it least, of those that the two crystals allow. A relaxation has settled once its forces are under 0.12 eV/Å and the next step promises under 0.03 eV, or once they are under 0.35 eV/Å and two steps have gained under 0.03 eV.", "check_against_measurements": {"summary": "This method failed its comparison with measurements on such contacts. Against published electron barriers of 28 contacts on ZnO and β-Ga₂O₃, it was 0.57 eV off (root mean square), and 0.28 eV too low on average. The difference between two contacts was 0.75 eV off, which is worse than the 0.25 eV of predicting none, as it makes barriers vary with the metal far more than measured ones do. Compounds and interface energies are unchecked. That comparison came before the search was made to favour stoichiometric faces, and a rerun of most of its cases was still worse than predicting none. The calculated gaps of ZnO and β-Ga₂O₃ are only 2.50 and 4.19 eV, against a measured 3.35 (as quoted in Allen's thesis, University of Canterbury, 2008) and 4.88 (as quoted by Mock et al., Physical Review B 96, 245205, 2017), so hole barriers are probably too low. So these values are this method's, and aren't known to be a real contact's.", "properties": {}}, "notes": ["with one cell, the barrier is that of the arrangement found, and another search could give a different one", "on this polar face the barrier is rough, as the potential's slope in the semiconductor's middle is followed in a straight line to the face", "every interface is clean and at 0 K; the search lets the outer 3 to 4 Å of each crystal mix, which for a reactive metal can take up most or all of the contact, as that may be only 11 Å thick", "the search is short and can miss the lowest arrangement, and the barriers have no image lowering or band bending", "the k-mesh is shifted to leave out the zone's centre, so states at a band's very edge aren't sampled; a negative barrier means that the Fermi level lies in the band, and its size is rough", "VASP supplied the band edges' small steps from the k-mesh to the true extrema, and the spin–orbit shift", "in choosing the cells, any more or less O than a stoichiometric face has was priced at whichever end of the semiconductor's range of chemical potentials favours it least", "the search could add or remove outer atoms, so the element that meets the contact needn't be the one that usually ends this face"], "electron_barrier_eV": 0.5, "hole_barrier_eV": 2.0, "hse06_band_gap_eV": 2.5, "interface_energy_J_per_m2": 1.28, "interface_energy_with_no_reservoir_J_per_m2": 1.34, "values_are": "means over the cells", "cells_without_a_result": 0, "barrier_standard_error_eV": 0.27, "barrier_standard_error_is": "from the 0.27 eV by which such a contact's cells usually scatter", "chemical_potentials_against_the_elements_eV": {"Zn": -1.64, "O": -1.64, "Pd": -0.2, "Cu": -0.07}, "cells": [{"contact_face": "(111)", "contact_strains_percent": [-4.8, -4.8], "area_angstrom2": 63.6, "formula": "Cu61O63Pd18Zn63", "electron_barrier_eV": 0.5, "hole_barrier_eV": 2.0, "interface_energy_J_per_m2": 1.28, "rough_electron_barrier_at_the_opposite_face_eV": 0.42, "k_mesh": [4, 4, 1], "largest_force_eV_per_angstrom": 0.057, "relaxation_settled": true, "thickest_mixed_layer_angstrom": 0.0, "contact_atoms": 79, "contact_atoms_over_3.6_angstrom_from_the_semiconductors": 60, "structure_from_the_learned_potential": {"lattice_angstrom": [[-1.619, 8.415, 0.0], [-6.478, -5.61, 0.0], [2.454, 4.748, 38.666]], "species": ["Pd", "Cu", "Cu", "Cu", "Cu", "Pd", "Cu", "Cu", "Pd", "Cu", "Cu", "Cu", "Cu", "Cu", "Cu", "Cu", "Cu", "Cu", "Cu", "O", "O", "O", "O", "O", "O", "O", "Zn", "Zn", "Zn", "Zn", "Zn", "Zn", "Zn", "O", "O", "O", "O", "O", "O", "O", "Zn", "Zn", "Zn", "Zn", "Zn", "Zn", "Zn", "O", "O", "O", "O", "O", "O", "O", "Zn", "Zn", "Zn", "Zn", "Zn", "Zn", "Zn", "O", "O", "O", "O", "O", "O", "O", "Zn", "Zn", "Zn", "Zn", "Zn", "Zn", "Zn", "O", "O", "O", "O", "O", "O", "O", "Zn", "Zn", "Zn", "Zn", "Zn", "Zn", "Zn", "O", "O", "O", "O", "O", "O", "O", "Zn", "Zn", "Zn", "Zn", "Zn", "Zn", "Zn", "O", "O", "O", "O", "O", "O", "O", "Zn", "Zn", "Zn", "Zn", "Zn", "Zn", "Zn", "O", "O", "O", "O", "O", "O", "O", "Zn", "Zn", "Zn", "Zn", "Zn", "Zn", "Zn", "O", "O", "O", "O", "O", "O", "O", "Zn", "Zn", "Zn", "Zn", "Zn", "Zn", "Zn", "Pd", "Pd", "Cu", "Cu", "Cu", "Cu", "Cu", "Cu", "Cu", "Cu", "Cu", "Pd", "Cu", "Cu", "Cu", "Cu", "Cu", "Cu", "Pd", "Pd", "Pd", "Cu", "Cu", "Cu", "Cu", "Cu", "Cu", "Cu", "Cu", "Cu", "Cu", "Cu", "Cu", "Pd", "Pd", "Pd", "Cu", "Cu", "Cu", "Cu", "Cu", "Cu", "Cu", "Cu", "Cu", "Pd", "Pd", "Pd", "Cu", "Cu", "Cu", "Cu", "Cu", "Cu", "Cu", "Cu", "Cu", "Pd", "Pd", "Pd"], "cartesian_positions_angstrom": [[-7.872, 2.694, -14.754], [-5.484, 3.213, -14.674], [-6.262, 0.851, -14.629], [-4.68, 5.508, -14.566], [-7.083, -1.505, -14.577], [-3.039, 3.654, -14.63], [-1.436, 1.727, -14.601], [-3.847, 1.316, -14.592], [-4.651, -1.026, -14.581], [-5.486, -3.383, -14.562], [-2.169, 5.979, -14.541], [-2.196, -0.579, -14.505], [-6.175, -0.453, -12.568], [-4.324, 2.754, -12.59], [-3.348, 5.155, -12.553], [-0.844, 0.416, -12.571], [-1.698, 3.024, -12.556], [-4.458, -2.481, -12.527], [-3.48, 0.05, -12.527], [-0.068, 0.032, -10.84], [-6.472, -0.01, -10.741], [-4.848, 2.776, -10.758], [-3.239, 5.593, -10.709], [-4.814, -2.804, -10.69], [-1.594, 2.82, -10.669], [-3.246, 0.013, -10.642], [-6.532, 1.893, -10.263], [-6.439, -3.744, -10.132], [-1.617, -0.958, -10.12], [-4.849, 4.627, -10.085], [-1.603, 4.7, -10.084], [-3.22, 1.882, -10.063], [-4.865, -0.933, -10.042], [-6.491, 1.88, -8.243], [-6.468, -3.74, -8.155], [-1.614, -0.944, -8.147], [-4.859, 4.664, -8.123], [-1.614, 4.685, -8.121], [-3.234, 1.876, -8.106], [-4.86, -0.93, -8.092], [-8.088, 2.8, -7.531], [-4.887, 2.783, -7.519], [-6.482, 0.041, -7.516], [-1.602, 2.809, -7.504], [-3.222, -0.002, -7.497], [-4.86, -2.811, -7.495], [-3.243, 5.605, -7.498], [-4.859, -2.805, -5.522], [-6.478, 0.011, -5.539], [-3.234, 0.001, -5.523], [-4.865, 2.802, -5.542], [0.002, -0.0, -5.551], [-1.616, 2.807, -5.528], [-3.239, 5.61, -5.524], [-6.479, -3.745, -4.904], [-1.615, 4.677, -4.906], [-4.861, -0.932, -4.908], [-6.482, 1.874, -4.9], [-1.615, -0.934, -4.904], [-3.241, 1.874, -4.908], [-4.859, 4.67, -4.905], [-6.478, -3.74, -2.929], [-1.619, 4.675, -2.929], [-4.858, -0.935, -2.929], [-6.478, 1.87, -2.929], [-1.619, -0.935, -2.929], [-3.239, 1.87, -2.929], [-4.858, 4.675, -2.929], [-4.858, -2.805, -2.296], [-6.478, 0.0, -2.296], [-3.239, 0.0, -2.296], [-4.858, 2.805, -2.296], [0.0, 0.0, -2.296], [-1.619, 2.805, -2.296], [-3.239, 5.61, -2.296], [-4.858, -2.805, -0.316], [-6.478, 0.0, -0.316], [-3.239, 0.0, -0.316], [-4.858, 2.805, -0.316], [0.0, 0.0, -0.316], [-1.619, 2.805, -0.316], [-3.239, 5.61, -0.316], [-6.478, -3.74, 0.316], [-1.619, 4.675, 0.316], [-4.858, -0.935, 0.316], [-6.478, 1.87, 0.316], [-1.619, -0.935, 0.316], [-3.239, 1.87, 0.316], [-4.858, 4.675, 0.316], [-6.478, -3.74, 2.296], [-1.619, 4.675, 2.296], [-4.858, -0.935, 2.296], [-6.478, 1.87, 2.296], [-1.619, -0.935, 2.296], [-3.239, 1.87, 2.296], [-4.858, 4.675, 2.296], [-4.858, -2.805, 2.929], [-6.478, 0.0, 2.929], [-3.239, 0.0, 2.929], [-4.858, 2.805, 2.929], [0.0, 0.0, 2.929], [-1.619, 2.805, 2.929], [-3.239, 5.61, 2.929], [-4.854, -2.812, 4.911], [-6.479, -0.001, 4.909], [-3.24, -0.0, 4.909], [-4.857, 2.812, 4.911], [-0.001, -0.001, 4.909], [-1.62, 2.804, 4.909], [-3.248, 5.608, 4.911], [-6.478, -3.741, 5.528], [-1.626, 4.675, 5.523], [-4.859, -0.942, 5.523], [-6.475, 1.872, 5.523], [-1.621, -0.938, 5.528], [-3.242, 1.869, 5.528], [-4.86, 4.673, 5.555], [-4.86, -0.949, 7.505], [-6.48, -3.74, 7.513], [-1.619, -0.939, 7.513], [-3.242, 1.866, 7.513], [-6.47, 1.873, 7.506], [-1.63, 4.677, 7.506], [-4.86, 4.672, 7.547], [-3.245, -0.008, 8.113], [-6.48, -0.003, 8.097], [0.003, -0.003, 8.115], [-1.624, 2.807, 8.115], [-4.871, -2.807, 8.153], [-4.856, 2.793, 8.153], [-3.235, 5.614, 8.152], [-3.255, -0.021, 10.093], [-8.081, 2.8, 10.096], [-6.481, -0.004, 10.074], [-1.631, 2.818, 10.097], [-4.85, 2.775, 10.15], [-4.89, -2.808, 10.149], [-3.226, 5.627, 10.149], [-4.862, 4.67, 10.755], [-3.213, 1.83, 10.813], [-6.527, -3.755, 10.817], [-6.493, 1.842, 10.814], [-1.61, -0.899, 10.81], [-4.878, -0.921, 10.813], [-1.598, 4.671, 10.815], [-1.635, 0.912, 12.954], [-6.496, -0.025, 12.98], [-0.822, 3.247, 13.074], [-1.641, 7.45, 13.068], [-4.068, 0.45, 13.064], [-4.864, -1.901, 13.15], [-2.478, -1.428, 13.148], [-2.456, 5.106, 13.155], [-5.669, -4.259, 13.162], [-3.242, 2.805, 13.166], [-5.69, 2.324, 13.163], [-4.874, 4.648, 13.291], [-1.09, 4.647, 15.266], [-5.155, -0.487, 15.256], [-1.899, 2.302, 15.277], [-0.3, 0.437, 15.269], [-6.772, 1.366, 15.264], [-2.717, -0.018, 15.258], [-5.956, -2.834, 15.32], [-2.72, 6.519, 15.312], [-4.335, 1.841, 15.322], [-3.531, -2.352, 15.38], [-3.512, 4.174, 15.393], [-5.967, 3.701, 15.387], [-0.555, 1.84, 17.483], [-3.793, 5.585, 17.517], [-5.428, 0.908, 17.475], [-6.224, -1.427, 17.481], [-1.375, -0.491, 17.468], [-4.604, 3.234, 17.526], [-4.614, -3.297, 17.527], [-1.371, 6.045, 17.473], [-2.986, 1.379, 17.478], [-2.161, 3.706, 17.513], [-3.804, -0.947, 17.484], [-7.047, 2.77, 17.499], [-3.256, 2.774, 19.696], [-4.884, -1.899, 19.682], [-1.648, 7.449, 19.665], [-2.449, 5.111, 19.684], [-4.074, 0.451, 19.663], [-5.687, -4.23, 19.696], [-0.822, 3.244, 19.72], [-2.452, -1.428, 19.654], [-5.693, 2.308, 19.686], [-4.874, 4.641, 19.683], [-6.505, -0.027, 19.661], [-1.637, 0.915, 19.651], [-5.959, 3.714, 21.87], [-1.097, 4.649, 21.893], [-2.72, -0.016, 21.801], [-3.526, -2.379, 21.817], [-6.774, 1.377, 21.855], [-1.912, 2.308, 21.884], [-3.524, 4.176, 21.873], [-5.164, -0.493, 21.816], [-0.292, 0.447, 21.834], [-5.955, -2.832, 21.936], [-2.72, 6.52, 21.849], [-4.347, 1.844, 21.886]]}, "structure_relaxed_in_r2scan": {"lattice_angstrom": [[-1.619, 8.415, 0.0], [-6.478, -5.61, 0.0], [2.426, 4.762, 38.732]], "species": ["Pd", "Cu", "Cu", "Cu", "Cu", "Pd", "Cu", "Cu", "Pd", "Cu", "Cu", "Cu", "Cu", "Cu", "Cu", "Cu", "Cu", "Cu", "Cu", "O", "O", "O", "O", "O", "O", "O", "Zn", "Zn", "Zn", "Zn", "Zn", "Zn", "Zn", "O", "O", "O", "O", "O", "O", "O", "Zn", "Zn", "Zn", "Zn", "Zn", "Zn", "Zn", "O", "O", "O", "O", "O", "O", "O", "Zn", "Zn", "Zn", "Zn", "Zn", "Zn", "Zn", "O", "O", "O", "O", "O", "O", "O", "Zn", "Zn", "Zn", "Zn", "Zn", "Zn", "Zn", "O", "O", "O", "O", "O", "O", "O", "Zn", "Zn", "Zn", "Zn", "Zn", "Zn", "Zn", "O", "O", "O", "O", "O", "O", "O", "Zn", "Zn", "Zn", "Zn", "Zn", "Zn", "Zn", "O", "O", "O", "O", "O", "O", "O", "Zn", "Zn", "Zn", "Zn", "Zn", "Zn", "Zn", "O", "O", "O", "O", "O", "O", "O", "Zn", "Zn", "Zn", "Zn", "Zn", "Zn", "Zn", "O", "O", "O", "O", "O", "O", "O", "Zn", "Zn", "Zn", "Zn", "Zn", "Zn", "Zn", "Pd", "Pd", "Cu", "Cu", "Cu", "Cu", "Cu", "Cu", "Cu", "Cu", "Cu", "Pd", "Cu", "Cu", "Cu", "Cu", "Cu", "Cu", "Pd", "Pd", "Pd", "Cu", "Cu", "Cu", "Cu", "Cu", "Cu", "Cu", "Cu", "Cu", "Cu", "Cu", "Cu", "Pd", "Pd", "Pd", "Cu", "Cu", "Cu", "Cu", "Cu", "Cu", "Cu", "Cu", "Cu", "Pd", "Pd", "Pd", "Cu", "Cu", "Cu", "Cu", "Cu", "Cu", "Cu", "Cu", "Cu", "Pd", "Pd", "Pd"], "cartesian_positions_angstrom": [[-7.869, 2.693, -14.746], [-5.479, 3.213, -14.689], [-6.263, 0.844, -14.65], [-4.681, 5.504, -14.564], [-7.084, -1.504, -14.577], [-3.037, 3.652, -14.641], [-1.439, 1.724, -14.601], [-3.844, 1.31, -14.595], [-4.649, -1.03, -14.605], [-5.484, -3.38, -14.564], [-2.17, 5.974, -14.548], [-2.199, -0.583, -14.49], [-6.166, -0.441, -12.578], [-4.323, 2.752, -12.594], [-3.34, 5.143, -12.554], [-0.845, 0.415, -12.562], [-1.712, 3.034, -12.558], [-4.458, -2.478, -12.527], [-3.502, 0.053, -12.529], [-0.07, 0.032, -10.827], [-6.471, -0.013, -10.735], [-4.848, 2.777, -10.749], [-3.24, 5.59, -10.699], [-4.816, -2.803, -10.674], [-1.596, 2.818, -10.659], [-3.248, 0.01, -10.631], [-6.529, 1.891, -10.27], [-6.441, -3.741, -10.131], [-1.621, -0.959, -10.122], [-4.851, 4.628, -10.088], [-1.604, 4.699, -10.088], [-3.222, 1.881, -10.068], [-4.867, -0.932, -10.046], [-6.491, 1.879, -8.237], [-6.471, -3.742, -8.145], [-1.617, -0.945, -8.14], [-4.859, 4.663, -8.117], [-1.615, 4.683, -8.116], [-3.236, 1.876, -8.101], [-4.862, -0.931, -8.086], [-8.089, 2.798, -7.533], [-4.888, 2.783, -7.522], [-6.482, 0.04, -7.518], [-1.604, 2.809, -7.505], [-3.224, -0.001, -7.499], [-4.86, -2.812, -7.497], [-3.242, 5.605, -7.499], [-4.859, -2.807, -5.522], [-6.478, 0.01, -5.538], [-3.234, -0.0, -5.523], [-4.866, 2.8, -5.541], [0.002, -0.002, -5.55], [-1.616, 2.805, -5.527], [-3.239, 5.608, -5.524], [-6.478, -3.746, -4.906], [-1.614, 4.676, -4.907], [-4.86, -0.932, -4.91], [-6.482, 1.873, -4.901], [-1.614, -0.935, -4.906], [-3.241, 1.874, -4.91], [-4.858, 4.669, -4.906], [-6.478, -3.74, -2.929], [-1.619, 4.675, -2.929], [-4.858, -0.935, -2.929], [-6.478, 1.87, -2.929], [-1.619, -0.935, -2.929], [-3.239, 1.87, -2.929], [-4.858, 4.675, -2.929], [-4.858, -2.805, -2.296], [-6.478, 0.0, -2.296], [-3.239, 0.0, -2.296], [-4.858, 2.805, -2.296], [0.0, 0.0, -2.296], [-1.619, 2.805, -2.296], [-3.239, 5.61, -2.296], [-4.858, -2.805, -0.316], [-6.478, 0.0, -0.316], [-3.239, 0.0, -0.316], [-4.858, 2.805, -0.316], [0.0, 0.0, -0.316], [-1.619, 2.805, -0.316], [-3.239, 5.61, -0.316], [-6.478, -3.74, 0.316], [-1.619, 4.675, 0.316], [-4.858, -0.935, 0.316], [-6.478, 1.87, 0.316], [-1.619, -0.935, 0.316], [-3.239, 1.87, 0.316], [-4.858, 4.675, 0.316], [-6.478, -3.74, 2.296], [-1.619, 4.675, 2.296], [-4.858, -0.935, 2.296], [-6.478, 1.87, 2.296], [-1.619, -0.935, 2.296], [-3.239, 1.87, 2.296], [-4.858, 4.675, 2.296], [-4.858, -2.805, 2.929], [-6.478, 0.0, 2.929], [-3.239, 0.0, 2.929], [-4.858, 2.805, 2.929], [0.0, 0.0, 2.929], [-1.619, 2.805, 2.929], [-3.239, 5.61, 2.929], [-4.853, -2.813, 4.903], [-6.479, -0.002, 4.901], [-3.241, -0.0, 4.901], [-4.856, 2.811, 4.903], [-0.002, -0.002, 4.901], [-1.62, 2.802, 4.9], [-3.248, 5.606, 4.903], [-6.477, -3.74, 5.526], [-1.626, 4.674, 5.521], [-4.858, -0.942, 5.521], [-6.474, 1.871, 5.521], [-1.622, -0.938, 5.525], [-3.241, 1.87, 5.528], [-4.86, 4.673, 5.561], [-4.861, -0.948, 7.492], [-6.481, -3.738, 7.498], [-1.62, -0.939, 7.497], [-3.244, 1.866, 7.5], [-6.472, 1.871, 7.491], [-1.631, 4.674, 7.492], [-4.862, 4.671, 7.545], [-3.245, -0.008, 8.116], [-6.481, -0.003, 8.099], [0.002, -0.002, 8.112], [-1.625, 2.806, 8.12], [-4.876, -2.802, 8.154], [-4.859, 2.786, 8.155], [-3.23, 5.617, 8.15], [-3.252, -0.021, 10.082], [-8.084, 2.803, 10.076], [-6.484, -0.006, 10.059], [-1.633, 2.81, 10.088], [-4.854, 2.768, 10.142], [-4.894, -2.805, 10.14], [-3.221, 5.631, 10.134], [-4.858, 4.67, 10.69], [-3.214, 1.828, 10.81], [-6.524, -3.758, 10.81], [-6.507, 1.839, 10.819], [-1.606, -0.895, 10.802], [-4.874, -0.912, 10.822], [-1.596, 4.664, 10.821], [-1.615, 0.902, 12.937], [-6.473, -0.034, 12.978], [-0.805, 3.242, 13.078], [-1.613, 7.441, 13.07], [-4.046, 0.435, 13.07], [-4.842, -1.906, 13.153], [-2.459, -1.435, 13.144], [-2.428, 5.097, 13.165], [-5.65, -4.276, 13.156], [-3.212, 2.798, 13.168], [-5.669, 2.31, 13.157], [-4.854, 4.638, 13.236], [-1.073, 4.643, 15.289], [-5.138, -0.493, 15.263], [-1.881, 2.298, 15.288], [-0.282, 0.431, 15.271], [-6.754, 1.361, 15.28], [-2.699, -0.022, 15.264], [-5.939, -2.844, 15.323], [-2.705, 6.517, 15.319], [-4.314, 1.837, 15.323], [-3.514, -2.36, 15.367], [-3.497, 4.171, 15.378], [-5.944, 3.697, 15.38], [-0.556, 1.841, 17.497], [-3.792, 5.585, 17.524], [-5.424, 0.908, 17.489], [-6.224, -1.428, 17.495], [-1.373, -0.489, 17.482], [-4.604, 3.239, 17.534], [-4.609, -3.297, 17.529], [-1.367, 6.047, 17.492], [-2.987, 1.377, 17.495], [-2.167, 3.707, 17.525], [-3.799, -0.952, 17.487], [-7.045, 2.774, 17.51], [-3.268, 2.779, 19.725], [-4.892, -1.892, 19.707], [-1.655, 7.456, 19.691], [-2.458, 5.116, 19.708], [-4.083, 0.453, 19.69], [-5.698, -4.224, 19.725], [-0.833, 3.248, 19.738], [-2.462, -1.423, 19.684], [-5.7, 2.315, 19.711], [-4.887, 4.648, 19.706], [-6.51, -0.023, 19.687], [-1.648, 0.917, 19.675], [-5.981, 3.729, 21.905], [-1.123, 4.662, 21.913], [-2.745, -0.006, 21.841], [-3.553, -2.366, 21.859], [-6.802, 1.386, 21.887], [-1.938, 2.314, 21.911], [-3.551, 4.184, 21.905], [-5.188, -0.484, 21.869], [-0.317, 0.459, 21.873], [-5.984, -2.818, 21.978], [-2.747, 6.532, 21.888], [-4.377, 1.851, 21.934]]}}], "notes_on_the_results": {"notes": ["the search could add or remove atoms at the chemical potentials given, as if from a reservoir, and the interface energy includes what that gained; had the two crystals been their only source, with pure elements left over, the same cells would give 1.34 J/m², or less if those elements reacted in turn"]}, "run_times": ["structure search with the learned potential PET-MAD (205 atoms): 1,246 s on 16 vCPUs (AMD EPYC).", "r²SCAN relaxation in our DFT code (205 atoms): 407 s on 16 vCPUs (Intel Xeon).", "r²SCAN single point in our DFT code (205 atoms): 989 s on 60 vCPUs (AMD EPYC)."]}